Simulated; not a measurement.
{"formula": "La2NiO4", "space_group": "P4_2/ncm", "property": "magnetic ground state among collinear orders", "method": {"name": "r²SCAN+U (U = 2.4 eV on Ni)", "program": "dft", "known_error": "On oxides and halides with a U in our tests, it told rightly whether a magnet has a net moment or is an antiferromagnet in 158 of 184, missed measured ordered moments by 0.3 μB on average, and gave an order to 10 of 11 that really have none."}, "notes": ["The moments are spins alone, and a site's is that within a sphere whose radius is about 0.4 of its atom's shortest bond.", "A label such as O3 counts that element's sites, in the structure's order.", "In our tests on oxides of divalent Mn or Ni, the gap in r²SCAN with a U was mostly too narrow, by up to 1.8 eV."], "caution": "Some of these results are doubtful; see the notes after them.", "structure": {"origin_choice": 2, "cell": {"a": 5.549, "c": 12.436}, "sites": [["La", "8i", 0.0103, 0.0103, 0.1366], ["Ni", "4c", 0, 0, 0.5], ["O", "4a", 0.75, 0.25, 0], ["O", "4e", 0.25, 0.25, 0.4802], ["O", "8i", 0.0392, 0.0392, 0.6778]], "relaxed_in": "r²SCAN+U (U = 2.4 eV on Ni)", "starting_structure": "a measured one from the Crystallography Open Database"}, "values": {"magnetic_order": "antiferromagnetic", "kind_of_order_is_decided_in_this_method": true, "net_moment_μB_per_formula_unit": 0.0, "site_moments_μB": {"Ni": [1.61, -1.61], "O3": [0.05, -0.05]}, "list_of_orders": [{"order": "the ground state's order (spins opposed in all of the Ni–Ni pairs at 3.94 Å, none at 5.57 Å and half at 6.80 Å)", "energy_meV_per_magnetic_atom": -116}, {"order": "spins opposed in half of the Ni–Ni pairs at 3.94 Å, all at 5.57 Å and half at 6.80 Å", "energy_meV_per_magnetic_atom": -67}, {"order": "spins opposed in half of the Ni–Ni pairs at 3.94 Å, half at 5.57 Å and 1/4 at 6.80 Å", "energy_meV_per_magnetic_atom": -63}, {"order": "spins opposed in half of the Ni–Ni pairs at 3.94 Å, half at 5.57 Å and half at 6.80 Å", "energy_meV_per_magnetic_atom": -63}, {"order": "parallel spins", "energy_meV_per_magnetic_atom": 0}]}, "measured": ["The measured magnetic order is antiferromagnetic, at 6 and 10 K, by inelastic neutron scattering, on a single crystal (Petsch et al., arXiv:2304.02546, 2023).", "The measured ordered moment of its Ni atoms is about 1.7 μB (quoted by Lewandowski et al., arXiv:2607.19217, 2026).", "A real order can be non-collinear, or repeat over a longer distance than any of the few arrangements that are calculated.", "An ordered moment that is measured by neutrons includes the orbital part, and in an antiferromagnet is lowered by zero-point fluctuations of the spins, while a calculated one is the spin within a sphere."], "ground_state": {"method": "r²SCAN+U", "program": "dft", "energy_above_hull_meV_per_atom": 10}, "notes_on_the_results": {"notes": ["By their coarse meshes of k-points, the list's energies can be several meV off.", "Spins are opposed in all of the Ni–Ni pairs at 3.92 Å and in none at 5.55 Å. The spins form alternating (100) layers, 2.8 Å apart. The pairs that O bridges at over 140° are Ni–O–Ni at 3.92 Å (166 to 180°), all opposed.", "This is the lowest state found from 11 collinear starts. The list's distances and energies, per Ni, are from rougher runs with fewer k-points, on the structure relaxed from parallel spins. With the two compared states relaxed and with the full k-points, this state lies 119 meV per Ni below parallel spins. The list leaves out further states, from −63 up."]}}